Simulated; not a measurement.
{"formula": "RbCdCl3", "space_group": "Pnma", "property": "point defect", "of": {"defect": "interstitial Rb"}, "method": {"name": "r²SCAN+rVV10 supercell at one k-point, searched from several starting structures in PBEsol, corrected for its size, and set against HSE06's band edges", "program": "VASP 6.6.1, with our DFT code for the band edges and the permittivity, and pydefect 0.10.1 for the correction"}, "notes": ["Charges from +1 to −1 were calculated, in a supercell of 60 atoms whose images lie 9.7 Å apart. There, at one mean-value k-point, away from Γ, VASP relaxed eight defect structures with PBEsol, and then, with r²SCAN+rVV10, the best at each charge that the defect held. A relaxation stops, often at its first step in the second functional, once it is predicted to gain under 4 meV more in the first or 8 meV in the second, and that gain is counted. One that runs out of steps may have up to 50 meV left. The size correction (after Kumagai and Oba) uses a static permittivity of 5.5 to 7.6 by axis.", "The remaining notes are on the crystal's structure and ground state.", "The gap of a halide in r²SCAN+rVV10 is typically 25 to 35% too narrow, by our tests."], "caution": "Some of these results are doubtful; see the notes after them.", "structure": {"cell": {"a": 8.882, "b": 4.017, "c": 14.893}, "sites": [["Rb", "4c", 0.0745, 0.25, 0.1736], ["Cd", "4c", 0.334, 0.25, 0.9434], ["Cl", "4c", 0.2125, 0.25, 0.7909], ["Cl", "4c", 0.331, 0.25, 0.5043], ["Cl", "4c", 0.4737, 0.25, 0.1012]], "relaxed_in": "r²SCAN+rVV10", "starting_structure": "a measured one from the Crystallography Open Database"}, "values": {"host_band_gap_eV": 5.12, "stable_charges": [1, 0], "further_charges_may_be_stable": true, "transition_levels": [{"charges": "+1/0", "above_valence_band_eV": 4.05, "below_conduction_band_eV": 1.07}], "formation_energy_with_fermi_level_at_valence_band_top_eV": {"+1": -0.56, "0": 3.49}, "formation_energy_with_fermi_level_in_mid_gap_eV": 2.0, "growth_for_these_energies": {"favours_the_defect": "most", "chemical_potentials_from_elements_at_0_K_eV": {"Rb": -2.36}, "in_equilibrium_with": ["elemental Cd", "solid Rb₄CdCl₆ from the Materials Project"]}, "opposite_growth": {"chemical_potentials_from_elements_at_0_K_eV": {"Rb": -3.66}, "in_equilibrium_with": ["Cl₂ gas at 1000 K and 1 bar", "solid CdCl₂ from the Materials Project"], "adds_to_formation_energy_eV": 1.3}, "unpaired_electrons": {"+1": 0, "0": 1}, "capture_of_a_carrier": {"charge_before": 0, "captures": "hole", "zero_phonon_line_eV": 4.05, "relaxation_energy_eV": 0.96, "mean_phonon_energy_meV": null, "huang_rhys_factor": null, "classical_barrier_to_nonradiative_capture_eV": null, "emission_peak_if_radiative_eV": 3.09, "emission_width_at_300_K_eV": 0.55}}, "ground_state": {"method": "r²SCAN+rVV10", "program": "our DFT code", "energy_above_hull_meV_per_atom": 0, "magnetic_order": "none"}, "notes_on_the_results": {"notes": ["Aligned by the mean electrostatic potential, HSE06's valence-band top lies 0.54 eV below r²SCAN+rVV10's, and its conduction-band bottom 0.26 eV above r²SCAN+rVV10's, whose gap is 4.31 eV with the supercell's settings. Unless it is said below, a deep level stays put while those edges move, so its depth changes by that edge's shift.", "At a charge of +1, it has 4 Cl at 2.84 to 3.15 Å and 2 Rb at 3.31 to 3.37 Å, and one Cl atom has moved 1.5 Å away from it. At a charge of 0, with one unpaired electron and 45% of the atoms' spin on one Cd, it has 5 Cl at 2.93 to 3.38 Å and 1 Cd at 3.20 Å, and one Cd atom has moved 2.0 Å away from it. At a charge of −1, it has 6 Cl at 2.99 to 3.51 Å and 1 Cd at 3.20 Å, and one Cd atom has moved 2.5 Å away from it.", "From its element at 0 K, whatever else that would form, it costs 2.36 eV less.", "At a charge of 0 the defect can capture a hole from the valence-band top, which frees 4.05 eV. The atoms then rearrange, by 33.4 amu^½ Å in mass-weighted distance, and give 0.96 eV to phonons, so the emission peaks at 3.09 eV. Of that relaxation, 0.24 eV is the correction for the cell's size, mostly for the ions' polarisation beyond it. The motion and its forces are only those within the cell. An atom moves by 1.5 Å or more, so that distance is too long if a like site lies nearer. By the forces that set off that motion, the phonons' mean energy is 30 meV, and so the Huang–Rhys factor is 32. That makes the band 0.40 eV wide at half its height in the cold, and 0.55 eV at 300 K. The two states' parabolas cross 2.5 eV up, which is the classical barrier to capture without light. Any error in HSE06's gap passes into these energies. One pair of parabolas doesn't describe so long a move, so the phonons' energy, the Huang–Rhys factor and the barrier can't be trusted. The hole is taken from its band's edge, though by this method it first traps itself in this crystal, by 0.77 eV, which would lower the zero-phonon line by as much. In our tests in GaN, this method's emission peaks were 0.15 to 0.9 eV too low.", "At a charge of −1 the defect has more electrons than its kind usually holds. The extra electrons may be trapped on the host's atoms beside it, and no run shows whether they would be lower if trapped far away.", "A charge more negative than 0 would be unusual for this defect, and isn't counted. Whether a charge more negative than 0 is stable isn't known, since that turns on an energy that this method can't give.", "These numbers aren't settled, and are only for information. With the Fermi level at the valence-band top, the formation energy came out at 8.00 eV at a charge of −1. Counted from the valence-band top, the runs put the level (0/−1) at 4.51 eV.", "Cl₂ is taken as no richer than at 1000 K and 1 bar, and all else is at 0 K. With the Fermi level less than 0.56 eV above the valence-band top its energy is below zero, so it would form until it had pushed the Fermi level back.", "Only its likeliest places were calculated, so a lower one may have been missed. At a charge of 0 and −1 it has pushed one Cd so far that it may have taken that atom's site, and left that atom as the interstitial. The two may then cost less apart. Only the nearest neighbours are listed, so longer bonds may be left out. HSE06 often makes so wide a gap too narrow, by a few tenths of an eV or, in the widest, by over 2 eV, so levels may lie further from one edge or both than is given, and one just inside the true gap may be missed. The edges' error also passes into the formation energies of charged states, and of those with a shallow or localised carrier.", "The remaining notes are on the crystal's structure and ground state.", "Learned potentials relaxed some other structures of this formula and put them higher, and DFT didn't calculate them, so one may still be lower."], "on_the_method": {"known_error": "This sort of defect wasn't checked systematically, but donors' levels deeper than 0.1 eV were 0.4 eV from measured ones on average, and anion vacancies' 0.6 eV; formation energies were 0.5 eV off for Schottky and Frenkel pairs, nearly all in halides, and a like calculation of neutral oxygen vacancies was 0.8 eV off."}}, "run_times": {"this_property": ["Our DFT code, r²SCAN single point, 2 runs (20 atoms): 18 s (20 k-points) and 30 s (84 k-points) on 4 vCPUs (AMD EPYC).", "Our DFT code, r²SCAN single point with band energies, 2 runs (20 atoms, 20 k-points): 10 s (bands at 22 k-points) and 18 s (bands at 61 k-points) on 16 vCPUs (AMD EPYC).", "Our DFT code, HSE06 single point with band energies (20 atoms, 18 k-points, bands at 2 k-points): 2.5 min on 16 vCPUs (AMD EPYC).", "Our DFT code, r²SCAN single point with band energies (20 atoms, 32 k-points, bands at 4 k-points): 23 s on 4 vCPUs (AMD EPYC).", "Our DFT code, r²SCAN DFPT Γ-point phonons, permittivity and Born charges with their ground state (20 atoms, 20 k-points, further k-points of its own for the field's response): 61 s on 16 vCPUs (AMD EPYC).", "pydefect, finite-size charge corrections, 9 runs: 2 to 3 s each on 4 vCPUs, summing to 19 s.", "Its runs, timed or not, include those on the perfect crystal, and any on an element, but not those behind its hull of competing phases."]}}